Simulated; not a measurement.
{"formula": "KF", "space_group": "Fm-3m", "property": "a first look at the phonon spectrum and its stability", "method": {"name": "harmonic phonons in a learned potential, starting from the crystal as relaxed in r²SCAN", "program": "the learned potential PET-OMat", "settings": {"potential": "PET-OMat"}, "run_in": "PET-OMat", "by_quantity": ["standard entropy: PET-OMat, harmonic, on a structure that the potential relaxed and DFT didn't, at 298 K", "heat capacity: PET-OMat, harmonic, at constant volume, on a structure that the potential relaxed and DFT didn't, at 298 K", "highest phonon at Γ without LO–TO splitting: PET-OMat, harmonic, on a structure that the potential relaxed and DFT didn't"], "in_general": "The potential, and not DFT, relaxes the crystal. Force constants come from moving each atom in a supercell. A potential has no electric fields or spins, so the LO–TO splitting is missing. In PET-MAD, 14 of 217 non-magnetic crystals known at room temperature have imaginary modes, and nine in ten of the stable ones' entropies lie within 8% of measured ones (CRC Handbook; Robie and Hemingway, 1995). The potential gives the forces, and no DFT is run. Our own scripts relax the crystal, and find the force constants and frequencies at the calculated wavevectors. phonopy interpolates, and the scripts sum over its modes."}, "notes": ["Dispersion: every mode's frequency in cm⁻¹ along three lines from Γ, in the reciprocal axes of the conventional cell, up to the wave that doubles the primitive cell. A point with * is interpolated."], "values": {"has_no_imaginary_phonon_by_a_learned_potential": true, "lowest_optical_phonon_at_Γ_(negative_if_imaginary)_by_a_learned_potential_in_cm⁻¹": 169, "highest_phonon_at_Γ_without_the_LO_shift_by_a_learned_potential_in_cm⁻¹": 169, "lowest_phonon_among_the_waves_that_double_the_cell_(negative_if_imaginary)_by_a_learned_potential_in_cm⁻¹": 91, "most_imaginary_phonon_(negative_or_0_if_there_is_none)_by_a_learned_potential_in_cm⁻¹": 0, "top_of_the_phonon_spectrum_by_a_learned_potential_in_cm⁻¹": 289, "mean_phonon_frequency_by_a_learned_potential_in_cm⁻¹": 154, "ratio_of_the_lowest_phonon_gap's_upper_edge_to_its_lower_(1_if_there_is_no_gap)_by_a_learned_potential": 1, "zero-point_energy_by_a_learned_potential_in_meV_per_atom": 28.6, "vibrational_entropy_at_298_K_by_a_learned_potential_in_J/(K·mol_of_atoms)": 34.6, "harmonic_heat_capacity_at_298_K_by_a_learned_potential_in_J/(K·mol_of_atoms)": 23.7}, "structure": {"cell": {"a": 5.318}, "sites": [["K", "4a", 0, 0, 0], ["F", "4b", 0.5, 0.5, 0.5]], "relaxed_in": "r²SCAN", "starting_structure": "a measured one from the Crystallography Open Database"}, "notes_on_the_results": {"notes": ["Harmonic phonons in the learned potential PET-OMat, which learned PBE, from moving each atom in a supercell at least 18 Å across. The potential itself relaxed the crystal, to 19.91 Å³ per atom, and every value here is for that structure, which DFT didn't relax. The potential has no electric fields, so a polar insulator's LO–TO splitting is missing, and the top of its spectrum may be too low.", "Stability: no mode is imaginary at the wavevectors that were calculated, and the interpolation finds none between them, though it can miss a weak instability to a uniform strain.", "At Γ the optical modes are at 169 (×3) cm⁻¹. The whole spectrum's top is 289 cm⁻¹.", "On the zone's boundary, where a wave doubles the cell, the lowest mode at each point is 91 cm⁻¹ at X and 104 cm⁻¹ at L. The softest has 73% of its kinetic energy on K and 27% on F, and moves the atoms mostly across the wavevector. K moves furthest.", "The spectrum has no gap wider than 6 cm⁻¹.", "The mean frequency is 154 cm⁻¹. By element it is 128 for K and 179 for F. At 298 K the root-mean-square displacement along one axis is 0.129 Å for K and 0.134 Å for F.", "The zero-point energy is 28.6 meV per atom, and the vibrational free energy, with it, is −26 meV per atom at 298 K, −164 at 600 K and −406 at 1000 K. At 298 K the entropy is 34.6 and the heat capacity at constant volume 23.7 J/(K·mol of atoms), which is 95% of 3R. These leave out anharmonicity, thermal expansion and any part of the electrons or spins.", "Along (ζ, 0, 0), ζ = 0: 0 (×3), 169 (×3); ζ = 1/4*: 44 (×2), 70, 174 (×2), 245; ζ = 1/2: 65 (×2), 131, 173 (×2), 252; ζ = 3/4*: 84 (×2), 161, 175 (×2), 212; ζ = 1: 91 (×2), 161, 178 (×2), 197.", "Along (ζ, ζ, 0), ζ = 0: as above; ζ = 1/4: 53, 64, 94, 164, 171, 283; ζ = 1/2: 104, 105, 153, 159, 179, 243; ζ = 3/4: 101, 137, 147, 170, 190, 197; ζ = 1: 91 (×2), 161, 178 (×2), 197.", "Along (ζ, ζ, ζ), ζ = 0: as above; ζ = 1/8*: 41 (×2), 58, 170 (×2), 243; ζ = 1/4*: 73 (×2), 108, 168 (×2), 289; ζ = 3/8*: 95 (×2), 161 (×2), 164, 262; ζ = 1/2: 104 (×2), 159 (×2), 185, 252."]}, "run_times": {"this_calculation": ["The learned potential PET-OMat, relaxation, and finite-displacement phonons in a supercell (256 atoms, 12 displacements): 14 s on 4 vCPUs (AMD EPYC).", "phonopy, phonon spectrum and thermal properties from given force constants (2 atoms): 2 s on 4 vCPUs (AMD EPYC).", "phonopy, phonon dispersion from given force constants (2 atoms): 2 s on 4 vCPUs (AMD EPYC).", "Together these used 72 vCPU-seconds."]}}